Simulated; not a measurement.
{"formula": "Mg4Ta2O9", "space_group": "P-3c1", "property": "the optical frequencies, with the atoms that move in each", "method": {"name": "lattice dynamics at Γ, starting from the crystal as relaxed in PBE0", "program": "our DFT code", "run_in": "PBE0", "as_run": ["Our DFT code calculated the vibrations at Γ by perturbation theory in PBE0, for the relaxed crystal."], "in_general": "The harmonic frequencies at the zone centre of the primitive cell are calculated in the ground state's own method and magnetic order, for a metal or an insulator. They leave out the longitudinal shift, anharmonicity and the rest of the zone, so they can't show that a crystal is stable. Against 15 or more crystals' measurements, r²SCAN's and HSE06's highest frequency was typically 2 or 3% off, more if soft. Our DFT code gives the force constants, or VASP the forces on displaced atoms, from which our own scripts take them. The scripts impose the crystal's symmetry and the acoustic sum rule, and find the modes."}, "notes": ["Our DFT code calculated the vibrations at Γ by perturbation theory in PBE0, for the relaxed crystal."], "values": {"lowest_optical_vibration_at_Γ_in_cm⁻¹": 77, "highest_vibration_at_Γ_without_the_longitudinal_shift_in_cm⁻¹": 830}, "structure": {"cell": {"a": 5.156, "c": 14.028}, "sites": [["Mg", "4d", "1/3", "2/3", 0.0162], ["Mg", "4d", "1/3", "2/3", 0.3091], ["Ta", "4c", 0, 0, 0.1427], ["O", "6f", 0.2874, 0, 0.25], ["O", "12g", 0.0287, 0.3459, 0.9151]], "relaxed_in": "PBE0", "starting_structure": "a measured one from the Crystallography Open Database"}, "notes_on_the_results": {"notes": ["Optical vibrations at Γ in cm⁻¹, each with the element that has the largest share of its kinetic energy: 77 (×2, 70% Ta), 81 (×2, 66% Ta), 119 (×2, 88% Ta), 121 (85% Ta), 192 (67% Ta), 196 (62% Mg), 199 (54% Ta), 216 (65% Mg), 218 (×2, 52% O), 218 (90% Mg), 235 (×2, 47% Mg), 251 (58% Mg), 256 (×2, 88% O), 265 (×2, 86% O), 276 (89% Mg), 294 (77% O), 298 (×2, 52% O), 305 (×2, 51% O), 308 (×2, 61% Mg), 320 (82% Mg), 324 (×2, 52% Mg), 325 (×2, 53% O), 328 (70% Mg), 336 (×2, 52% O), 353 (69% Mg), 357 (×2, 73% Mg), 359 (×2, 82% Mg), 359 (91% O), 376 (×2, 64% Mg), 377 (85% O), 384 (×2, 85% O), 392 (83% O), 394 (98% O), 398 (×2, 56% O), 414 (×2, 78% O), 414 (86% O), 416 (×2, 70% O), 429 (×2, 81% O), 437 (98% O), 458 (95% O), 474 (97% O), 485 (×2, 96% O), 487 (×2, 96% O), 515 (66% O), 581 (×2, 97% O), 582 (×2, 97% O), 621 (79% O), 624 (×2, 94% O), 627 (×2, 93% O), 644 (97% O), 649 (94% O), 676 (×2, 94% O), 678 (×2, 94% O), 710 (86% O), 777 (99% O), 824 (94% O), 826 (96% O), 830 (97% O). In a polar crystal these are the transverse frequencies.", "Each element's frequency in cm⁻¹, if one of its atoms moved in every primitive cell, all in step, with the other atoms held, as a root mean square over sites and directions: Mg 330, Ta 235 and O 498. The root mean square of all the frequencies at Γ, with the three acoustic ones as zero, is 431 cm⁻¹."]}, "run_times": {"this_calculation": ["Our DFT code, PBE0 DFPT Γ-point phonons with their ground state (30 atoms, 36 k-points): 20 min on 32 vCPUs (AMD EPYC)."]}}